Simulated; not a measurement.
{"formula": "Ba2LaInSe4", "space_group": "P2/m", "property": "surface energy and band edges", "of": {"face": "(1 1 1)", "termination": "Se, with Ba2LaInSe2 at 0.12 Å beneath it as cut"}, "method": {"name": "r²SCAN+rVV10 on a slab, with HSE06 for the band edges that are marked so", "program": "dft", "known_error": "In our tests on ten faces, ionisation energies were on average 0.4 eV off in HSE06 and 0.8 in r²SCAN, and up to 1.1 and 1.7 too low (MgO), and seven faces' affinities 0.3 and 0.4 eV off on average, and up to 0.9 and 1.2; the surface energy is untested."}, "notes": ["The cut breaks 4.9 Ba–Se (3.21 to 3.35 Å), 2.4 In–Se (3.24 Å) and 2.4 La–Se (3.10 Å) bonds per nm², for the two new faces together.", "The slab is bare and stoichiometric. A learned potential (PET-OMat) chose its cut and starting positions, from which r²SCAN+rVV10 relaxed it, with its middle held. A reconstruction may have been missed."], "caution": "The crystal's structure or ground state is in some doubt; see the notes after the results.", "values": {"surface_energy_J_per_m2": 0.4, "ionisation_energy_eV": 3.31, "electron_affinity_eV": 3.09, "ionisation_energy_hse06_eV": 3.42, "electron_affinity_hse06_eV": 2.9, "gap_at_face_eV": 0.22, "tensile_surface_stress_averaged_over_directions_N_per_m": 0.5, "outer_atoms_move_out_from_slab_middle_A": {"Se": -0.24}}, "structure": {"cell": {"a": 7.658, "b": 4.544, "c": 8.048, "beta": 108.99}, "sites": [["Ba", "1a", 0, 0, 0], ["Ba", "1f", 0, 0.5, 0.5], ["La", "1e", 0.5, 0.5, 0], ["In", "1g", 0.5, 0, 0.5], ["Se", "2m", 0.2703, 0, 0.7685], ["Se", "2n", 0.264, 0.5, 0.2341]], "relaxed_in": "r²SCAN+rVV10", "starting_structure": "a calculated one from the Alexandria database", "slab": {"atoms": 48, "thickness_A": 19.3, "surface_cell": {"a": 8.9, "b": 9.24, "gamma": 89.6}}}, "ground_state": {"method": "r²SCAN+rVV10", "program": "dft", "energy_above_hull_meV_per_atom": 115, "magnetic_order": "none"}, "notes_on_the_results": {"notes": ["The remaining notes are on the crystal's structure and ground state.", "In r²SCAN+rVV10, a gap as narrow as this crystal's is often half the real one, or less."]}, "run_times": {"this_property": ["The learned potential PET-OMat, first guess at the structure, which DFT may not use (8 atoms): 8 s on 4 vCPUs (Intel Xeon).", "The learned potential PET-OMat, screening and relaxations of candidate slabs, 3 runs (at most 128 atoms): from 57 s (1 face) to 5.5 min (13 faces) on 16 vCPUs (AMD EPYC), summing to 7.8 min.", "r²SCAN+rVV10 relaxation in a fixed cell, 6 runs (9 k-points, cell with vacuum): from 32 s (32 atoms, 6 steps) to 53 s (48 atoms, 6 steps) on 16 vCPUs, summing to 4.0 min.", "r²SCAN+rVV10 single point, 14 runs: from 8 s (16 atoms, 80 k-points) to 1.8 min (48 atoms, 16 k-points, cell with vacuum) on 16 vCPUs, summing to 9.0 min.", "r²SCAN+rVV10 single point, 2 runs (8 atoms): 19 s (176 k-points) and 27 s (168 k-points) on 4 vCPUs.", "r²SCAN+rVV10 single point with band energies, 3 runs (48 atoms, 16 k-points, cell with vacuum): from 73 s (bands at 17 k-points) to 1.8 min (bands at 14 k-points) on 16 vCPUs, summing to 4.5 min.", "r²SCAN+rVV10 single point with band energies, 2 runs (8 atoms, bands at 1 k-point): 8 s (80 k-points) and 18 s (54 k-points) on 4 vCPUs.", "HSE06 single point with band energies (8 atoms, 54 k-points, bands at 3 k-points): 40 s on 16 vCPUs (Intel Xeon).", "HSE06 single point, 3 runs (32 atoms, cell with vacuum): from 61 s (4 k-points) to 3.5 min (6 k-points) on 16 vCPUs, summing to 6.5 min.", "Together these used 8.8 vCPU-hours.", "These runs were for 4 cuts of its faces together."]}}